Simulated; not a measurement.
{"formula": "Hf2Hg", "space_group": "I4/mmm", "property": "shifts of the vibrations at Γ with pressure", "method": {"name": "harmonic modes at Γ, from force constants by perturbation theory in r²SCAN, in cells with 2% less and more volume, with the shape and atoms relaxed", "program": "The DFT code, with our own scripts for the modes and their slopes", "known_error": "In our only test on a metal, Sb, the slope was nearly twice the measured one, while in 14 insulators without moments, half of 62 measured slopes, all under 10 cm⁻¹ per GPa, were met within 0.4."}, "notes": ["A Grüneisen parameter is −d ln ν/d ln V, and a slope is that times the frequency over the bulk modulus, both at zero pressure and 0 K.", "In our tests, two codes' Grüneisen parameters differed by up to 0.15 for lines above 170 cm⁻¹, and mostly by up to 0.4 for those from 90 to 150, and none under 90 was compared. For a line near 90 cm⁻¹ that pressure softens fast, they were −5.9 and −4.4.", "In our tests on 20 non-magnetic metals in r²SCAN, 1.5 times the k-points along each axis changed the highest line's Grüneisen parameter by 3% or less in 18, and by 10 and 14% in the other two.", "The k-points can move a metal's low modes far: in our tests a denser mesh raised one by half in one metal, and made a large imaginary one real in another.", "The values leave out spin–orbit coupling."], "caution": "Some of these results are doubtful; see the notes after them.", "values": {"highest_mode_slope_cm-1_per_GPa": 1.8, "highest_mode_gruneisen_parameter": 1.4, "least_gruneisen_parameter_of_modes_from_50_cm-1": 1.4, "modes": [{"frequency_cm-1": 88, "symmetry": "Eu", "allowed_in": "infrared", "gruneisen_parameter": 2.7, "slope_cm-1_per_GPa": 1.9, "kinetic_energy_and_motion": "Hg 64%, Hf 36%"}, {"frequency_cm-1": 103, "symmetry": "A2u", "allowed_in": "infrared", "gruneisen_parameter": 2.3, "slope_cm-1_per_GPa": 1.9, "kinetic_energy_and_motion": "Hg 64%, Hf 36%"}, {"frequency_cm-1": 135, "symmetry": "Eg", "allowed_in": "Raman", "gruneisen_parameter": 1.4, "slope_cm-1_per_GPa": 1.5, "kinetic_energy_and_motion": "Hf 100%"}, {"frequency_cm-1": 160, "symmetry": "A1g", "allowed_in": "Raman", "gruneisen_parameter": 1.4, "slope_cm-1_per_GPa": 1.8, "kinetic_energy_and_motion": "Hf 100%"}], "bulk_modulus_GPa": 123, "percent_change_of_axes_for_1_percent_of_volume": {"a": 0.3, "c": 0.4}}, "structure": {"cell": {"a": 3.343, "c": 11.549}, "sites": [["Hf", "4e", 0, 0, 0.3347], ["Hg", "2a", 0, 0, 0]], "relaxed_in": "r²SCAN", "starting_structure": "a calculated one from the Materials Project"}, "ground_state": {"method": "r²SCAN", "program": "dft", "energy_above_hull_meV_per_atom": 0, "magnetic_order": "none"}, "notes_on_the_results": {"notes": ["If it's really a metal, free electrons largely hide the infrared lines.", "A separate calculation of its harmonic spectrum, by frozen waves, found no imaginary mode at its own wavevectors."]}, "run_times": {"this_property": ["r²SCAN relaxation in a fixed cell, 5 runs (3 atoms, 3,200 k-points): from 6 s (1 step) to 14 s (3 steps) on 16 vCPUs (Intel Xeon), summing to 53 s.", "r²SCAN DFPT Γ-point phonons with their ground state, 3 runs (3 atoms, 3,087 k-points): 3.4 to 4.3 min each on 16 vCPUs (Intel Xeon), summing to 12 min.", "Together these used 3.3 vCPU-hours."]}}